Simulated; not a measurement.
{"formula": "Li2MnSnS4", "space_group": "Pc", "property": "lattice thermal conductivity", "of": {"temperature_K": 600}, "method": {"name": "the phonons' Boltzmann equation with three-phonon, four-phonon and isotope scattering but none by spins, and wave-like tunnelling between branches, on forces from r²SCAN", "program": "The DFT code, phono3py 4.13 and FourPhonon 1.3, with our own scripts for the force constants", "known_error": "In our tests near 300 K, some in PBEsol, crystals that were too anharmonic for this method or had imaginary modes came out at 0.3 to 4 times the measured value."}, "notes": ["The crystal is taken as perfectly ordered, and any mixing of its elements on one kind of site, as in a solid solution, would usually lower the conductivity, and greatly if their masses differ widely.", "The forces are those of the antiferromagnetic state that was calculated, at 0 K. Heat that the spins carry is left out, and so is their scattering of phonons. That scattering would lower the lattice's part, above all where the spins are disordered. In our test at 300 K, MnF₂, MnO and MnTe, and NiO and Fe₂O₃ with a U, came out at 0.7 to 1.4 times their measured conductivities, but Cr₂O₃ at 3.4 times.", "An element's sites are numbered in the order in which the structure lists them.", "Wavevectors q are in the reciprocal axes of the conventional cell.", "The values leave out spin–orbit coupling.", "The remaining notes are on the crystal's structure and ground state.", "r²SCAN can choose the wrong magnetic order, or give one to a crystal that really has none."], "caution": "Some of these results are doubtful; see the notes after them.", "values": {"conductivity_W_per_m_K": null}, "structure": {"cell": {"a": 6.451, "b": 6.847, "c": 10.274, "beta": 128.74}, "sites": [["Li", "2a", 0, 0.1607, 0], ["Li", "2a", 0.2514, 0.332, 0.7531], ["Mn", "2a", 0.7458, 0.3294, 0.2491], ["Sn", "2a", 0.4971, 0.1702, 0.5012], ["S", "2a", 0.1221, 0.1771, 0.4997], ["S", "2a", 0.3752, 0.3303, 0.2537], ["S", "2a", 0.6216, 0.1611, 1.0027], ["S", "2a", 0.8648, 0.3363, 0.7467]], "relaxed_in": "r²SCAN", "starting_structure": "a calculated one from the Materials Project"}, "ground_state": {"method": "r²SCAN", "program": "dft", "energy_above_hull_meV_per_atom": 0, "magnetic_order": "antiferromagnetic"}, "notes_on_the_results": {"notes": ["The conductivity isn't settled, since in displacements as large as thermal motion's at 600 K the cubic forces are 31.6% of the harmonic ones, and we trust force constants of the lattice at rest only up to 30%. Its phonons' widths are on average 3.8% of their frequencies. The fitted force constants give no imaginary phonon.", "The solution itself came to 2.98 W/(m K), as a mean over directions. That and the figures below may be far off, and count as no values. In our tests, crystals that were too anharmonic mostly came out at 0.4 to 0.9 times their measured conductivities, but CuI at 4 times. The force constants were fitted to the forces in 70 randomly displaced supercells, with Born charges found by perturbation theory with PBEsol+U, on the crystal as relaxed in that, with a U of 3.9 eV on Mn.", "By direction, the solution came to 3.49 W/(m K) along a, 2.72 along b and 3.07 along c, and its principal values are 2.72, 2.73 and 3.49. The lowest lies along b.", "The heat capacity is 1.81 MJ/(m³ K). In displacements as large as classical thermal motion's, the cubic forces are 32% of the harmonic ones. The strongest bonds set that figure, which says little of a loosely held atom. Over all the modes, most of which carry little heat, the phonons' widths are on average 3.8% of their frequencies, and would be 1.6% without four-phonon scattering. Four-phonon collisions make 21% of the scattering of those that carry the heat.", "Half of the heat is carried by phonons below 39 cm⁻¹, and nine tenths below 92, in a spectrum that reaches 406 and whose widest gap runs from 194 to 227. Half is carried by free paths of over 41 nm, in modes that hold 0.87% of the heat capacity. Half is carried by phonons that are faster than 2.1 km/s, and half by those that live longer than 17 ps. These medians follow whichever modes still carry the heat, so more scattering can raise them.", "By frequency, in steps of 20 cm⁻¹ from zero, the shares of the heat are 14, 40, 26, 7, 3 and 4%, with 5% above 120. By branch, counted from the lowest at each wavevector, the first 6 carry 32, 32, 18, 3, 2 and 1%, and the other 42 together 12%.", "These are the 8 modes with the largest shares of the heat on this mesh of 405 wavevectors, each with its number of equivalent wavevectors, its frequency, speed and lifetime, and their joint share: branch 2 at q = (1/9, 1/9, −1/5), ×4, 22 cm⁻¹, 2.7 km/s, 50 ps, 2.3%; branch 2 at q = (0, 1/9, 0), ×2, 13 cm⁻¹, 2.4 km/s, 130 ps, 2.1%; branch 1 at q = (1/9, 0, −1/5), ×2, 15 cm⁻¹, 2.2 km/s, 100 ps, 2.1%; branch 3 at q = (0, 1/9, 0), ×2, 25 cm⁻¹, 4.4 km/s, 34 ps, 2.0%; branch 3 at q = (1/9, 0, −1/5), ×2, 31 cm⁻¹, 4.4 km/s, 25 ps, 1.9%; branch 3 at q = (1/9, 0, 0), ×2, 32 cm⁻¹, 4.2 km/s, 25 ps, 1.9%; branch 2 at q = (1/9, 1/9, 0), ×4, 23 cm⁻¹, 2.6 km/s, 41 ps, 1.9%; branch 3 at q = (1/9, 1/9, 0), ×4, 40 cm⁻¹, 4.0 km/s, 16 ps, 1.8%. The modes nearest Γ also stand for the longer waves that the mesh misses, so their shares, and those of the lowest frequencies, depend on the mesh. The four-phonon rates are sampled at random, so the lifetime and share of a mode that is scattered mostly that way can be far off.", "It would be 28% higher without four-phonon scattering, 1% higher with one isotope of each element, and the same by relaxation times, which treat every collision as resisting the flow. Tunnelling between modes gives 6% of it, or 0.19 W/(m K), which is left out of the shares of the heat above. Our own correction for the longest sound waves, which phono3py's mesh samples poorly, gives 13% of the conductivity. In grains of 100 nm, whose walls scatter every phonon, it is 2.01 W/(m K), or 67% as much. That includes 0.19 W/(m K) of tunnelling, which was calculated again with the walls' scattering added to the modes' widths. Of the heat in those grains, tunnelling aside, half is carried below 47 cm⁻¹ and nine tenths below 110, and the lowest three branches carry 73%. With tunnelling, the conductivity within such a grain is 2.37 W/(m K) along a, 1.80 along b and 2.06 along c. Tunnelling isn't calculated again for the mean values without four-phonon scattering and with one isotope of each element, but is held at 0.19 W/(m K).", "By the fitted force constants, the lowest optical mode at Γ is 62 cm⁻¹, with 60% of its kinetic energy on Sn and 35% on S (17% on S4 and 16% on S2); and the lowest mode of the waves that double the cell, at q = (0, 1/2, 0), is 45 cm⁻¹, with 48% of its kinetic energy on Sn, 36% on S (12% on S2) and 13% on Mn. A mode can be low because its atoms are heavy, so these shares needn't show which atom is held most loosely.", "A separate calculation of its harmonic spectrum, by frozen waves, found no imaginary mode at its own wavevectors.", "The remaining notes are on the crystal's structure and ground state.", "Without a U, the gap in r²SCAN of a compound with moments on an open d shell can be several times too narrow."]}, "run_times": {"this_property": ["Drawing of randomly displaced supercells: 3 s on 4 vCPUs (AMD EPYC).", "r²SCAN single point, 74 runs (spin-polarised): from 20 s (96 atoms, 2 k-points) to 3.4 min (160 atoms, 12 k-points) on 16 vCPUs (AMD EPYC), summing to 57 min.", "PBEsol+U single point (32 atoms, 16 k-points, spin-polarised): 37 s on 4 vCPUs (AMD EPYC).", "PBEsol+U single point (32 atoms, 60 k-points, spin-polarised): 23 s on 16 vCPUs (AMD EPYC).", "PBEsol+U relaxation (32 atoms, 16 k-points, spin-polarised, 5 steps): 22 s on 16 vCPUs (AMD EPYC).", "PBEsol+U single point with band energies, 2 runs (32 atoms, 60 k-points, spin-polarised): 27 s (bands at 5 k-points) and 90 s (bands at 52 k-points) on 16 vCPUs (AMD EPYC).", "PBEsol+U DFPT permittivity and Born charges with their ground state (32 atoms, 3×3×3 k-mesh, further k-points of its own for the field's response, spin-polarised): 97 s on 16 vCPUs (AMD EPYC).", "phono3py and FourPhonon, phonon Boltzmann transport with three-phonon scattering and randomly sampled four-phonon processes, after a fit of force constants to given forces (16 atoms, 405 three-phonon q-points): 7.5 min on 16 vCPUs (AMD EPYC).", "Together these used 18 vCPU-hours."]}}